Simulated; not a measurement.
{"subject": "Diffusion of one Ni adatom on Ti(0001) under 1.5% of biaxial tension", "series": ["Adatoms on Ti(0001) under 1.5% of biaxial tension, in which the adatom changes", "Ni adatoms on Ti(0001), under strain, in which the biaxial strain changes"], "substrate": "The cell has Ti₆₄ and one adatom, in 11.78 × 11.78 Å at 60°, and is 22.2 Å high. It was cut from the hcp crystal (a = 2.901 Å in PBEsol, and r²SCAN+rVV10's c/a of 1.580), with close-packed rows along x, and its lowest 32 atoms are held. In PBEsol the slab's moments of over 0.3 μB are all parallel. The clean slab was relaxed in each semilocal method, also from one random shake, which found nothing lower by over 0.02 eV. No other reconstruction was tried, whatever the real face does.", "method": {"PBEsol": "Plane-wave PAW in the DFT code, with a cutoff of 420 eV (the middle of a smooth one), 3 × 3 k-points centred on Γ, Gaussian smearing of 0.15 eV extrapolated to zero, and a dipole correction. Spin is collinear, with a free moment. Each site and saddle is converged to 0.03 eV/Å on DFT's own forces, and each saddle's DFT curvature along its path is negative or nearly zero, unless a doubt says otherwise. Forces had an SCF tolerance of 1e-6 eV an atom, which is looser than the default. Each energy had the default, and the program's search for lower electronic states. In a magnetic slab that search keeps the order of the slab's moments.", "r²SCAN+rVV10": "Converged in the same way at its own lattice constant (+0.9%), with a cutoff of 510 eV. PBEsol's points didn't give its barriers, so it had a search of its own, from those paths.", "RPBE": "Converged in the same way at its own lattice constant (+2.3%), with a cutoff of 420 eV. Its points began at PBEsol's, and it had no search of its own for other sites or paths.", "search": "The learned potential PET-OMat-S v1.0.0 and then PET-OMAD-S v1.0.0, corrected to this case's 19 PBEsol points, proposed the structures. From 6 unlike places it found 1 site and traced 1 path between sites. Exchange with the surface's atoms isn't covered. Every energy here is DFT's, but which sites a saddle joins, and the stability of each point in other directions, rest on that corrected potential.", "left_out": "The energies have no zero-point or thermal part, and no spin–orbit coupling. The cell is neutral, and the surface has no defects but those named."}, "known_errors": ["No measurement on a strained, capped, alloyed or partly covered metal was compared. Against 87 measured barriers on flat faces, mostly of metals, r²SCAN+rVV10's median error is 26% (0.08 eV), more often too high than too low, which misses our mark of 20%. Between cases that share an adatom or a substrate and differ by over 0.1 eV, it has the right order in 169 of 186 pairs, with a mean error of 47% of the mean difference. The measurements have errors too, and those of different laboratories sometimes differ severalfold. On the 67 that all three have, the median errors are 25% in r²SCAN+rVV10, 26% in PBEsol and 19% in RPBE.", "Against 26 measured adsorption energies of metal atoms, nearly all on metals, r²SCAN+rVV10's median error is 26% (0.53 eV; always guessing the measured median gives 15%), and it binds too strongly in 21. That misses our mark of 10%.", "A harder search from other starts, begun on another potential, was made for 24 random cases of this sort. It changed none of 31 barriers by over 0.03 eV, and 2 more had a value in only one of the searches. Rearranged structures are only met by chance, and it met one over 0.1 eV below the usual search's lowest in 1 of those cases. In one its lowest site was 1.6 eV (20%) higher.", "In 15 random cases on flat metals, two more layers with a finer k-mesh and more vacuum changed barriers by a mean of 0.01 eV (2% of their mean size) and at most 0.03 eV, and adsorption energies by a mean of 0.04 eV (1% or less of their mean size) and at most 0.14 eV. In 1 case the larger cell gave no barrier. In one more the two cells' lowest sites were unlike structures, 2.8 eV apart.", "In 11 random cases on flat metals, a wider cell changed barriers by a mean of 0.01 eV (3% of their mean size) and at most 0.07 eV, and adsorption energies by a mean of 0.04 eV (1% of their mean size) and at most 0.11 eV. In one more the two cells' lowest sites were unlike structures, 1.1 eV apart."], "meanings": "An adsorption energy is from the clean slab and the free atom, and is negative where the atom binds. A barrier for hopping is the highest saddle on the lowest route that was found from the adatom's lowest site to a copy of it, less that site's energy. A structure counts as rearranged, and not as a site, if an atom of the slab has left its place, or if the adatom lies over 2 Å below where it would touch the slab from above (by covalent radii).", "doubts": ["Some of these results are doubtful; see the notes after them."], "energies_eV": {"barrier for hopping, in the easiest direction": {"PBEsol": 0.185, "r²SCAN+rVV10": 0.121, "RPBE": 0.149}, "adsorption energy": {"PBEsol": -5.581, "r²SCAN+rVV10": -4.462, "RPBE": -4.358}, "adsorption energy in the rearranged structure": {"PBEsol": -5.719}}, "agreement_between_methods": ["The barrier for hopping spans 0.064 eV among these 3 methods, or 42% of their mean size.", "The adsorption energy spans 1.223 eV among these 3 methods, or 25% of their mean size.", "They agree on the sign of each energy that more than one of them gives."], "rates_per_second": {"about": "At 25, 100, 250 and 400 °C, for crossing one copy of that saddle from the site that its barrier counts from, by transition-state theory with no tunnelling or recrossing. The prefactors haven't been checked against measurements, and an error of 0.1 eV in a barrier changes a rate 49-fold at 25 °C and 5.6-fold at 400 °C.", "hopping, in the easiest direction": {"prefactor": "6.2e12, 7.8e12, 1.1e13, 1.4e13 (assumed to be kT/h, so these rates may be tenfold off or more)", "note": "The barrier is under 3 kT from 250 °C in r²SCAN+rVV10, and from 400 °C in RPBE. The motion is then no longer by separate hops, and the rate is only a scale.", "PBEsol": "4.6e9, 2.5e10, 1.8e11, 5.8e11", "r²SCAN+rVV10": "5.6e10, 1.8e11, 7.4e11, 1.7e12", "RPBE": "1.9e10, 7.6e10, 4.0e11, 1.1e12", "fastest_over_slowest": "12, 7.3, 4.1, 3"}}, "routes_in_PBEsol": {"barrier for hopping, in the easiest direction": "Routes of this height span the whole plane. On the corrected potential one of them has 1 move, of 2.9 Å, and advances by (-1.5, 2.5) Å."}, "sites_and_saddles_in_PBEsol": {"lowest site": {"place": "an fcc hollow (above no atom of the second layer)", "nearest_neighbours_A": "2 Ti at 2.35, 1 Ti at 2.36", "height_over_the_clean_slab's_outermost_atom_A": 1.6, "most_displaced_atom_of_the_slab": "Ti, by 0.09 Å", "adatom's_Hirshfeld_moment_muB_along_the_top_layer's": 0.01, "change_in_the_work_function_eV": -0.05, "atoms_around_the_adatom_A": "Ni 0.00 0.00 0.00; Ti -1.45 0.84 -1.65; Ti 0.01 -1.68 -1.65; Ti 1.46 0.84 -1.65; Ti -2.88 -1.66 -1.54; Ti 0.01 3.34 -1.54; Ti 2.90 -1.67 -1.54; Ti -1.48 -0.86 -3.77; Ti 0.01 1.72 -3.77; Ti 1.50 -0.86 -3.77"}, "saddle of the hop": {"energy_over_the_lowest_site_eV": 0.185, "place": "an hcp hollow (above an atom of the second layer)", "nearest_neighbours_A": "1 Ti at 2.36, 2 Ti at 2.37", "height_over_the_clean_slab's_outermost_atom_A": 1.65, "most_displaced_atom_of_the_slab": "Ti, by 0.09 Å", "adatom's_Hirshfeld_moment_muB_along_the_top_layer's": 0.0, "change_in_the_work_function_eV": -0.04, "adatom's_rough_share_of_the_motion_along_the_path": 0.49, "atoms_around_the_adatom_A": "Ni 0.00 0.00 0.00; Ti 1.44 -0.82 -1.69; Ti -1.45 -0.82 -1.68; Ti -0.01 1.68 -1.68; Ti -0.01 -3.38 -1.57; Ti 2.93 1.71 -1.57; Ti -2.96 1.71 -1.58; Ti -0.01 0.01 -3.85"}, "rearranged structure": {"energy_over_the_lowest_site_eV": -0.139, "place": "beneath the surface", "nearest_neighbours_A": "1 Ti at 2.26, 2 Ti at 2.36, 2 Ti at 2.44", "height_over_the_clean_slab's_outermost_atom_A": -0.35, "most_displaced_atom_of_the_slab": "Ti, by 1.34 Å, with its neighbours 1 Ni at 2.26, 2 Ti at 2.70, 2 Ti at 2.85, 1 Ti at 2.96 Å", "adatom's_Hirshfeld_moment_muB_along_the_top_layer's": 0.01, "change_in_the_work_function_eV": -0.24, "atoms_around_the_adatom_A": "Ni 0.00 0.00 0.00; Ti -0.01 -1.75 1.42; Ti -1.52 1.76 0.42; Ti 1.52 1.76 0.42; Ti -1.51 -0.03 -1.92; Ti 1.51 -0.03 -1.92; Ti 2.53 -1.08 0.31; Ti -2.54 -1.08 0.31; Ti 0.00 -2.41 -1.46; Ti 0.00 2.44 -1.72; Ti 1.55 -3.65 0.32; Ti -1.56 -3.65 0.31"}}, "in_the_other_searches": {"r²SCAN+rVV10": {"lowest site": {"place": "an fcc hollow (above no atom of the second layer)", "nearest_neighbours_A": "3 Ti at 2.36", "size_of_the_adatom's_moment_muB": 0.35}, "saddle of the easiest hop": {"place": "an hcp hollow (above an atom of the second layer)", "nearest_neighbours_A": "1 Ti at 2.33, 1 Ti at 2.35, 1 Ti at 2.44", "size_of_the_adatom's_moment_muB": 0.48}}}, "clean_surface": {"work_function_eV": {"PBEsol": 4.42, "r²SCAN+rVV10": 4.02, "RPBE": 3.94}, "top_layer's_d_band_centre_from_the_Fermi_level_eV": {"PBEsol": {"Ti": 1.02}}, "largest_Hirshfeld_moment_of_an_atom_muB": {"PBEsol": 0.86, "r²SCAN+rVV10": 1.74, "RPBE": 1.25}}, "free_atom": {"moment_muB": {"PBEsol": 2.0, "r²SCAN+rVV10": 2.0, "RPBE": 2.0}}, "notes_on_the_results": {"doubts": ["The search met a structure in which the atom has gone beneath the surface, or displaced or reacted with its atoms, and which is 0.14 eV lower in PBEsol. So any barriers are those of a metastable adatom, and the barrier to that structure, which wasn't calculated, may be lower.", "At the saddle of the hop the curvature along the estimated path is +0.27 eV/Å² in r²SCAN+rVV10, so it may be a shallow dip beside a slightly higher saddle."]}, "run_times": ["r²SCAN+rVV10 relaxation of a bulk metal in the DFT code (2 atoms): 12 s on 8 vCPUs (AMD EPYC).", "r²SCAN+rVV10 relaxation of a clean slab (64 atoms): 1,852 s on 16 vCPUs (AMD EPYC).", "PBEsol relaxation of a bulk metal in the DFT code (2 atoms): 9 s on 8 vCPUs (AMD EPYC).", "PBEsol relaxation of a clean slab, 2 runs (64 atoms): 82 to 551 s each on 16 vCPUs (Intel Xeon).", "search for sites and paths on the learned potential PET-OMat-S v1.0.0 (65 atoms): 201 s on 8 vCPUs (Intel Xeon).", "PBEsol single points that steer the search in the DFT code, 3 runs (65 atoms): 27 to 40 s each on one H100.", "search for sites and paths on the learned potential PET-OMAD-S v1.0.0, corrected to the DFT points so far, 7 runs (65 atoms): 83 to 106 s each on 8 vCPUs (AMD EPYC, Intel Xeon).", "PBEsol points that settle a minimum, and its search for lower states, in the DFT code, 3 runs (65 atoms): 59 to 122 s each on one H100.", "PBEsol points that settle a saddle, and its search for lower states, in the DFT code (65 atoms): 57 s on one H100.", "PBEsol single point of a clean slab, with the search for lower states, in the DFT code (64 atoms): 774 s on 16 vCPUs (Intel Xeon).", "PBEsol states of a free atom in the DFT code (1 atoms): 58 s on 8 vCPUs (AMD EPYC).", "r²SCAN+rVV10 single point of a clean slab, with the search for lower states, in the DFT code (64 atoms): 26 s on one H100.", "r²SCAN+rVV10 states of a free atom in the DFT code (1 atoms): 150 s on 8 vCPUs (AMD EPYC).", "r²SCAN+rVV10 points that settle a saddle, and its search for lower states, in the DFT code, 2 runs (65 atoms): 67 to 107 s each on one H100.", "r²SCAN+rVV10 points that settle a minimum, and its search for lower states, in the DFT code, 3 runs (65 atoms): 46 to 80 s each on one H100.", "r²SCAN+rVV10 single points that steer the search in the DFT code, 2 runs (65 atoms): 33 to 84 s each on one H100.", "RPBE relaxation of a bulk metal in the DFT code (2 atoms): 9 s on 8 vCPUs (AMD EPYC).", "RPBE relaxation of a clean slab, 2 runs (64 atoms): 195 to 760 s each on 16 vCPUs (Intel Xeon, Intel Xeon Platinum 8488C).", "RPBE single point of a clean slab, with the search for lower states, in the DFT code (64 atoms): 773 s on 16 vCPUs (AMD EPYC).", "RPBE states of a free atom in the DFT code (1 atoms): 18 s on 8 vCPUs (AMD EPYC).", "RPBE points that settle a saddle, and its search for lower states, in the DFT code (65 atoms): 122 s on one H100.", "RPBE points that settle a minimum, and its search for lower states, in the DFT code (65 atoms): 43 s on one H100."]}